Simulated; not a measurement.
{"formula": "KBe2GaF8", "space_group": "C2/m", "property": "relaxed structure and formation energy", "method": {"name": "r²SCAN", "program": "dft", "known_error": "On oxides and halides in our tests, it missed measured formation enthalpies by 0.07 eV per atom and volumes by 1% on average. Its competing phases and elements may have used any of our builds. Put on one zero, their energies agreed within 0.13 meV per atom in nine of ten, but about one magnetic run in fifty ended in another state."}, "notes": ["A learned potential took the relaxation's first steps, and DFT finished it. No distortion of lower symmetry was looked for, except any that an order of spins or orbitals brings, so the crystal may be unstable against one.", "The hull is built from a list of measured and predicted phases of these elements, in the same method. Most of those were relaxed by a learned potential and then loosely by DFT, which in a few left the potential's cell as it was.", "A label such as F1 counts that element's sites, in the structure's order.", "The formation energy is relative to bcc K, hcp Be, α-Ga and F₂ molecules.", "Our list of phases has no other structure of this formula, so none was compared.", "The gap of a halide in r²SCAN is typically 25 to 35% too narrow, by our tests."], "values": {"formation_energy_eV_per_atom": -3.248, "energy_above_hull_meV_per_atom": 17, "cohesive_energy_eV_per_atom": 4.77, "band_gap_eV": 7.16, "gap_is_direct": false, "least_direct_gap_eV": 7.23, "density_g_per_cm3": 2.92, "volume_Å3_per_atom": 13.21, "magnetic_order": "none", "dimensions_of_bonding": 3, "is_polar": false, "nearest_neighbours_Å": {"Be–F": 1.47, "Ga–F": 1.87, "K–F": 2.72}, "neighbours": {"K": "10 F (2 at 2.72, 4 at 2.82 and 4 at 3.09 Å)", "Be": "4 F (1 at 1.47, 1 at 1.57 and 2 at 1.59 Å) [BeF₄ tetrahedron, angles 105 to 117°]", "Ga": "6 F (2 at 1.87 and 4 at 1.90 Å) [GaF₆ octahedron]", "F1": "1 Be at 1.57 Å and 1 Ga at 1.87 Å", "F2": "1 Be at 1.47 Å and 3 K (1 at 2.72 and 2 at 3.09 Å)", "F3": "1 Be at 1.59 Å, 1 Ga at 1.90 Å and 1 K at 2.82 Å"}, "shortest_distances_of_other_pairs_Å": {"Be–Ga": 3.24, "K–Be": 3.54, "K–Ga": 3.86, "Be–Be": 3.9}, "lowest_mixture_of_other_formulas": [{"formula": "BeF2", "space_group": "P3_121", "share_of_atoms": 0.5, "formation_energy_eV_per_atom": -3.503, "structure_is_from": "the Materials Project"}, {"formula": "KGaF4", "space_group": "Pnma", "share_of_atoms": 0.5, "formation_energy_eV_per_atom": -3.027, "structure_is_from": "the Materials Project"}], "energy_above_that_mixture_meV_per_atom": 17}, "structure": {"cell": {"a": 7.966, "b": 5.179, "c": 7.714, "beta": 94.73}, "sites": [["K", "2a", 0, 0, 0], ["Be", "4i", 0.3716, 0, 0.7045], ["Ga", "2c", 0, 0, 0.5], ["F", "4i", 0.2337, 0, 0.5471], ["F", "4i", 0.3119, 0, 0.8804], ["F", "8j", 0.0158, 0.2537, 0.3249]], "relaxed_in": "r²SCAN", "before_relaxation": {"source": "a calculated one from the Alexandria database", "space_group": "C2/m", "cell": {"a": 8.151, "b": 5.247, "c": 7.832, "beta": 94.16}, "sites": [["K", "2a", 0, 0, 0], ["Be", "4i", 0.3677, 0, 0.7061], ["Ga", "2c", 0, 0, 0.5], ["F", "4i", 0.2303, 0, 0.5526], ["F", "4i", 0.3111, 0, 0.8823], ["F", "8j", 0.0212, 0.2541, 0.3253]]}}, "notes_on_the_results": {"notes": ["Through its 4 F, Be shares corners with 3 Ga. Through its 6 F, Ga shares corners with 6 Be. That count leaves out K.", "No moments survive from a start with parallel spins.", "The band gap is indirect, from the zone-boundary point k = (1, 0, 0) to Γ. The least direct gap lies at Γ. Here k is in the reciprocal axes of the conventional cell."]}, "run_times": {"relaxation_and_ground_state": ["The learned potential PET-MAD, first guess at the structure, which DFT may not use (12 atoms): 14 s on 4 vCPUs (Intel Xeon).", "r²SCAN single point, 2 runs (12 atoms): 18 s (64 k-points, spin-polarised) and 20 s (256 k-points) on 4 vCPUs (Intel Xeon).", "r²SCAN relaxation (12 atoms, 64 k-points, 6 steps): 18 s on 4 vCPUs (Intel Xeon).", "r²SCAN single point with band energies (12 atoms, 64 k-points, bands at 125 k-points): 5 s on 16 vCPUs (Intel Xeon).", "r²SCAN single point with band energies (12 atoms, 64 k-points, bands at 20 k-points): 6 s on 4 vCPUs (Intel Xeon).", "Together these used 6.4 vCPU-minutes."]}}